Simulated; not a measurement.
{"formula": "RbNa2PbF8", "space_group": "P2/m", "property": "magnetic ground state among collinear orders", "method": {"name": "r²SCAN", "program": "dft", "known_error": "On insulators without a U in our tests, it told rightly whether a magnet has a net moment or is an antiferromagnet in 124 of 135, missed measured ordered moments by 0.4 μB on average, and gave an order to 9 of 22 that really have none. Its competing phases and elements may have used any of our builds. Put on one zero, their energies agreed within 0.13 meV per atom in nine of ten, but about one magnetic run in fifty ended in another state."}, "notes": ["The moments are spins alone, and a site's is that within a sphere whose radius is about 0.4 of its atom's shortest bond.", "A label such as F1 counts that element's sites, in the structure's order.", "The values with spin–orbit coupling rest on a further run, with no atom moved and the spins started along c. All the others leave it out.", "Where the moments lie on non-metals, the gap in r²SCAN can be far narrower than a hybrid functional's."], "caution": "Some of these results are doubtful; see the notes after them.", "values": {"magnetic_order": "antiferromagnetic", "kind_of_order_is_decided_in_this_method": true, "net_moment_μB_per_formula_unit": 0.0, "site_moments_μB": {"F1": [0.48, -0.48]}, "with_spin_orbit": {"sizes_of_spin_moments_μB": {"F": {"from": 0.0, "to": 0.48}}}, "without_it_on_the_same_k_points": {"sizes_of_spin_moments_μB": {"F": {"from": 0.0, "to": 0.48}}}, "list_of_orders": [{"order": "the ground state's order (spins opposed in all of the F1–F1 pairs at 3.19 Å, none at 5.05 Å, 2/3 at 5.09 Å and all at 7.87 Å)", "energy_meV_per_magnetic_atom": -1.8}, {"order": "spins opposed in all of the F1–F1 pairs at 3.19 Å, none at 5.05 Å, 2/3 at 5.09 Å and none at 7.87 Å", "energy_meV_per_magnetic_atom": -1.8}, {"order": "spins opposed in all of the F1–F1 pairs at 3.19 Å, all at 5.05 Å, all at 5.09 Å and all at 7.87 Å", "energy_meV_per_magnetic_atom": -1.8}, {"order": "spins opposed in all of the F1–F1 pairs at 3.19 Å, all at 5.05 Å, all at 5.09 Å and none at 7.87 Å", "energy_meV_per_magnetic_atom": -1.8}, {"order": "parallel spins", "energy_meV_per_magnetic_atom": 0}]}, "structure": {"cell": {"a": 5.051, "b": 7.876, "c": 5.069, "beta": 90.63}, "sites": [["Rb", "1a", 0, 0, 0], ["Na", "2l", 0.5, 0.2764, 0.5], ["Pb", "1b", 0, 0.5, 0], ["F", "2m", 0.4682, 0, 0.3099], ["F", "2n", 0.3261, 0.5, 0.2546], ["F", "4o", 0.1595, 0.3058, 0.7756]], "relaxed_in": "r²SCAN", "starting_structure": "a calculated one from the Alexandria database"}, "ground_state": {"method": "r²SCAN", "program": "dft", "energy_above_hull_meV_per_atom": 24}, "notes_on_the_results": {"notes": ["By their coarse meshes of k-points, the list's energies can be several meV off.", "The crystal's relaxation began in space group P-1 with 12 atoms in the primitive cell, and ended within 0.03 Å of the higher symmetry of space group P2/m.", "Spins are parallel out to 1.95 Å, and opposed in all of the F1–F1 pairs at 3.16 Å. The spins form (011) layers 1.6 to 2.6 Å apart, two up and two down.", "This is the lowest state found from 17 collinear starts. The list's distances and energies, per magnetic atom, are from rougher runs with fewer k-points, on the structure relaxed from parallel spins. With the two compared states relaxed and with the full k-points, this state lies 2.0 meV per magnetic atom below parallel spins. The list leaves out further states, from −0.1 up. The atoms that count as magnetic here are 1/4 of the F."]}}